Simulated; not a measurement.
{"material": "amorphous Ge₅₀Pb₃₆Al₁₄ oxide", "family": "optical oxide films and glasses", "design": {"base": "Ge", "second": "Al", "second_percent": 14, "third": "Pb", "third_percent": 36, "fourth": null, "fourth_percent": 0}, "nominal_atomic_percent": {"Al": 5.45, "Ge": 19.46, "O": 61.09, "Pb": 14.01}, "method": "One cell of this glass, which learned potentials quenched from the melt and DFT then relaxed. One cell's values scatter about the glass's. Springs kept the hot anions from pairing. So fast a quench leaves more disorder than a real glass has, and the composition may really crystallise or unmix. VASP then calculated the cells in r²SCAN+rVV10 at one k-point, without spin. A cell counts as relaxed if no force is over 0.15 eV/Å. A learned potential proposes how the ions follow a strain or a field, and directions in which it slides are pinned. That can leave one cell's modulus a fifth too high. The moduli are Voigt's averages, an upper bound. Neighbours are counted within 1.32 times the cation's usual distance to its three nearest anions, and their means are over the cations. The mean bond length averages each kind of bond's median. The formation energy is from the elements' crystals and molecules, whose runs had their own cutoff and k-meshes, with no correction. The electrons' responses are plain r²SCAN's. The spectrum is of independent electrons on a finer mesh, with the empty bands raised by HSE06's shift. Tauc's line is fitted where α is 30,000 to 200,000 per cm, and no gap is given where it ends well below the cells' lowest transitions. The index is at 633 nm, from ε∞ in a finite field, with that spectrum's dispersion.", "check_against_measurements": {"summary": "Against measurements on dense films and bulk glasses of oxides and oxynitrides, this method's mean error, and its root-mean-square error in a change, were: density 1% low and 5% (45 cases); Young's modulus 18% low and 21% (29 cases); index 1% high and 3% (34 cases); dielectric constant κ 3% low and 37% (76 cases); Tauc gap 13% low and 23% (31 cases, and 1 with no value). Over amorphous materials of all sorts, they were 1% high and 2% for 50 bond lengths, and 1% high and 13% for 53 coordination numbers. No formation energy or thermal conductivity was compared.", "properties": {"density": {"bar": "met", "least_change_taken_as_resolved": "12%"}, "Young's modulus": {"bar": "missed, with an error in a change of 21% (23% among films), against a bar of 11% and 64% for predicting no change", "least_change_taken_as_resolved": "26%"}, "refractive index": {"bar": "missed, with an error in a change of 4.1% among films, against a bar of 3.5% and 19% for predicting no change", "least_change_taken_as_resolved": "7%"}, "dielectric constant κ": {"bar": "missed, with an error in a change of 37% (45% among films), against a bar of 15% and 90% for predicting no change", "least_change_taken_as_resolved": "57%"}, "Tauc gap": {"bar": "missed, with an error in a change of 23%, against a bar of 9% and 39% for predicting no change", "least_change_taken_as_resolved": "26%"}, "mean bond length": {"bar": "missed, with an error in a change of 2.7% among films, against a bar of 2% and 22% for predicting no change", "least_change_taken_as_resolved": "4%"}, "mean coordination number": {"bar": "missed, with an error in a change of 13% (15% among films), against a bar of 10% and 69% for predicting no change", "least_change_taken_as_resolved": "17%"}}}, "atoms_in_the_cell": {"Al": 4, "Ge": 20, "O": 60, "Pb": 14}, "density_g_per_cm3": 5.603, "youngs_modulus_gpa": 39.212, "mean_coordination": 4.5, "mean_bond_length_angstrom": 2.06, "formation_energy_ev_per_atom": -1.786, "bulk_modulus_gpa": 35.444, "shear_modulus_gpa": 14.902, "failures": [], "structure_from_the_learned_potential": {"cubic_cell_side_angstrom": 11.771, "positions_angstrom": {"Al": [[9.125, 6.581, 9.837], [11.594, 3.805, 1.847], [2.037, 6.656, 4.363], [4.275, 11.657, 3.57]], "Ge": [[3.997, 10.919, 6.757], [9.973, 10.271, 3.698], [10.655, 2.293, 8.259], [11.005, 5.075, 4.407], [5.962, 3.675, 7.127], [3.347, 9.009, 2.5], [3.561, 7.684, 6.708], [2.92, 4.377, 2.266], [3.697, 5.28, 8.593], [2.969, 7.078, 0.151], [2.401, 3.492, 10.763], [8.92, 9.511, 9.688], [7.784, 1.826, 10.138], [9.259, 10.484, 0.789], [10.72, 7.835, 4.497], [5.932, 10.152, 1.463], [11.087, 0.379, 5.967], [10.485, 1.39, 11.534], [8.728, 4.481, 8.328], [0.257, 5.739, 11.242]], "O": [[0.132, 11.079, 7.069], [10.727, 6.5, 10.419], [3.099, 9.384, 6.934], [10.784, 11.473, 0.202], [4.645, 11.219, 5.19], [9.456, 11.277, 2.387], [9.141, 6.325, 8.074], [7.622, 4.309, 6.977], [0.437, 1.163, 4.891], [8.759, 1.712, 11.609], [10.575, 8.197, 6.216], [8.746, 2.667, 8.904], [1.474, 7.016, 10.925], [2.575, 5.793, 1.251], [0.281, 6.615, 3.961], [0.188, 4.473, 5.704], [1.382, 3.541, 2.681], [3.527, 4.831, 10.319], [3.012, 10.671, 2.817], [11.475, 5.349, 1.044], [5.371, 10.41, 11.615], [2.056, 6.959, 6.102], [11.491, 9.33, 3.765], [9.7, 6.284, 4.567], [8.508, 10.65, 10.961], [6.329, 2.668, 10.611], [9.799, 11.246, 5.114], [4.522, 7.248, 11.221], [5.039, 4.007, 5.733], [11.0, 1.506, 9.849], [8.228, 9.638, 8.098], [2.536, 8.584, 0.993], [5.395, 4.757, 8.5], [0.59, 2.07, 7.746], [5.718, 11.514, 2.534], [2.501, 4.443, 7.688], [5.097, 8.787, 2.238], [2.856, 3.117, 0.638], [3.598, 7.029, 8.398], [9.929, 1.321, 6.959], [10.461, 4.056, 8.047], [8.222, 7.979, 10.347], [10.66, 9.342, 9.546], [5.331, 10.787, 7.892], [10.507, 3.979, 3.201], [3.005, 0.488, 7.313], [0.83, 4.264, 10.455], [7.635, 9.612, 1.444], [2.852, 8.043, 3.797], [5.857, 2.023, 7.615], [3.543, 1.445, 3.197], [10.129, 8.921, 0.914], [2.99, 5.268, 3.895], [11.362, 2.39, 0.849], [2.667, 2.11, 9.809], [9.094, 8.68, 3.823], [4.659, 4.05, 2.296], [8.213, 5.052, 9.987], [5.007, 7.236, 5.929], [7.273, 0.391, 9.329]], "Pb": [[1.411, 0.384, 8.959], [1.341, 1.017, 2.727], [4.848, 2.026, 1.39], [6.039, 4.86, 10.943], [0.24, 9.369, 11.41], [5.554, 8.894, 10.004], [8.248, 7.791, 6.601], [2.158, 2.583, 6.057], [0.514, 5.592, 7.616], [8.537, 7.578, 1.826], [0.337, 9.011, 7.653], [5.316, 5.617, 4.264], [4.886, 0.906, 9.402], [7.329, 0.023, 7.095]]}}, "structure_relaxed_by_dft": {"cubic_cell_side_angstrom": 11.712, "positions_angstrom": {"Al": [[9.022, 6.579, 9.797], [11.521, 3.778, 1.874], [2.03, 6.583, 4.318], [4.292, 11.592, 3.537]], "Ge": [[3.993, 10.878, 6.698], [9.956, 10.212, 3.682], [10.581, 2.307, 8.211], [10.934, 5.005, 4.419], [5.866, 3.655, 7.142], [3.376, 8.931, 2.466], [3.539, 7.653, 6.656], [2.904, 4.313, 2.25], [3.647, 5.297, 8.602], [2.982, 6.993, 0.122], [2.336, 3.483, 10.71], [8.901, 9.505, 9.632], [7.727, 1.825, 10.118], [9.28, 10.436, 0.785], [10.682, 7.774, 4.473], [5.951, 10.081, 1.398], [11.022, 0.392, 5.932], [10.447, 1.388, 11.476], [8.635, 4.487, 8.295], [0.211, 5.719, 11.211]], "O": [[0.122, 11.04, 7.047], [10.613, 6.482, 10.406], [3.058, 9.356, 6.834], [10.804, 11.427, 0.213], [4.708, 11.146, 5.148], [9.441, 11.243, 2.382], [9.036, 6.329, 8.038], [7.52, 4.295, 6.946], [0.415, 1.155, 4.82], [8.72, 1.721, 11.584], [10.529, 8.164, 6.19], [8.676, 2.677, 8.875], [1.455, 6.969, 10.866], [2.549, 5.773, 1.289], [0.276, 6.537, 3.915], [0.217, 4.433, 5.705], [1.357, 3.509, 2.72], [3.446, 4.866, 10.336], [3.027, 10.592, 2.809], [11.391, 5.334, 1.088], [5.387, 10.337, 11.486], [2.042, 6.91, 6.052], [11.487, 9.284, 3.771], [9.647, 6.222, 4.615], [8.534, 10.666, 10.903], [6.258, 2.649, 10.603], [9.728, 11.163, 5.113], [4.553, 7.168, 11.145], [4.9, 3.992, 5.766], [10.939, 1.495, 9.785], [8.167, 9.615, 8.056], [2.574, 8.534, 0.944], [5.336, 4.752, 8.521], [0.571, 2.084, 7.672], [5.708, 11.458, 2.46], [2.455, 4.437, 7.704], [5.129, 8.717, 2.202], [2.774, 3.091, 0.651], [3.545, 7.048, 8.374], [9.846, 1.333, 6.912], [10.373, 4.073, 7.999], [8.152, 7.994, 10.327], [10.632, 9.297, 9.476], [5.297, 10.694, 7.865], [10.418, 3.9, 3.219], [2.997, 0.512, 7.22], [0.755, 4.241, 10.393], [7.66, 9.551, 1.409], [2.903, 7.939, 3.758], [5.784, 2.001, 7.627], [3.534, 1.435, 3.196], [10.167, 8.876, 0.891], [2.989, 5.181, 3.898], [11.336, 2.394, 0.837], [2.671, 2.13, 9.736], [9.09, 8.602, 3.757], [4.657, 4.008, 2.231], [8.115, 5.053, 9.962], [5.014, 7.197, 5.926], [7.225, 0.382, 9.305]], "Pb": [[1.408, 0.391, 8.87], [1.332, 0.976, 2.694], [4.806, 1.968, 1.319], [5.977, 4.865, 11.002], [0.334, 9.342, 11.32], [5.58, 8.828, 9.849], [8.187, 7.783, 6.521], [2.152, 2.664, 5.961], [0.471, 5.59, 7.625], [8.574, 7.499, 1.716], [0.374, 8.962, 7.602], [5.286, 5.552, 4.261], [4.843, 0.855, 9.409], [7.314, 0.048, 7.063]]}}, "run_times": ["melt and quench on the learned potential PET-MAD-S 1.6 (with VASP's single points, to correct its pressure), 6 runs (98 to 103 atoms): 6,517 to 15,951 s each on 4 vCPUs (AMD EPYC).", "r²SCAN+rVV10 relaxation in VASP, 6 runs (98 to 103 atoms): 1,005 to 1,783 s each on 16 vCPUs (AMD EPYC, Intel Xeon).", "r²SCAN response to a field in VASP, 3 runs (98 to 103 atoms): 1,963 to 3,987 s each on 16 vCPUs (AMD EPYC, Intel Xeon).", "r²SCAN response to a field in VASP (again, by damped steps, as the Born charges had missed their sum rule), 3 runs (98 to 103 atoms): 3,529 to 5,117 s each on 16 vCPUs (AMD EPYC).", "r²SCAN+rVV10 force constants in VASP, 3 runs (98 to 103 atoms): 1,251 to 1,649 s each on 16 vCPUs (AMD EPYC).", "r²SCAN+rVV10 elastic constants in VASP, 6 runs (98 to 103 atoms): 1,840 to 2,846 s each on 16 vCPUs (AMD EPYC, Intel Xeon).", "HSE06 levels in VASP, 4 runs (98 to 103 atoms): 379 to 516 s each on 16 vCPUs (AMD EPYC, Intel Xeon).", "r²SCAN optical spectrum in VASP, 4 runs (98 to 103 atoms): 1,086 to 1,592 s each on 16 vCPUs (AMD EPYC, Intel Xeon).", "r²SCAN response to a field in VASP, with no result: 11,146 s on 16 vCPUs (AMD EPYC)."]}